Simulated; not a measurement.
{"formula": "NbPt3", "space_group": "P2_1/m", "property": "relaxed structure and ground state", "method": {"name": "PBE", "program": "dft", "in_general": "The crystal is relaxed with density functional theory in a plane-wave PAW code, using PBE, a GGA functional, with spin. DFT starts from a learned potential's guess (PET-MAD or PET-OMat) where that lies near the starting structure, and from the starting structure too where the guess goes far. A few collinear magnetic orders are tried wherever a moment survives, and the relaxation keeps the starting symmetry unless such an order lowers it. All this is at 0 K, for perfectly ordered crystals, without zero-point energy, spin–orbit coupling, a Hubbard U or long-range dispersion forces."}, "values": {"volume_Å3_per_atom": 15.94, "density_g_per_cm3": 17.67, "formation_energy_eV_per_atom": -0.673, "band_gap_eV": 0.0, "magnetic_order": "none"}, "structure": {"cell": {"a": 4.929, "b": 5.604, "c": 9.395, "beta": 100.68}, "sites": [["Nb", "2e", 0.12, 0.25, 0.3778], ["Nb", "2e", 0.2871, 0.25, 0.8726], ["Pt", "2e", 0.7078, 0.25, 0.1282], ["Pt", "2e", 0.8917, 0.25, 0.6245], ["Pt", "4f", 0.2084, 0.0015, 0.1227], ["Pt", "4f", 0.3807, 0.501, 0.6259]], "relaxed_in": "PBE", "starting_structure": "a calculated one from the Materials Project", "before_relaxation": {"space_group": "P2_1/m", "cell": {"a": 4.908, "b": 5.582, "c": 9.37, "beta": 100.65}, "sites": [["Nb", "2e", 0.1201, 0.25, 0.3779], ["Nb", "2e", 0.2867, 0.25, 0.8724], ["Pt", "2e", 0.7069, 0.25, 0.1278], ["Pt", "2e", 0.8907, 0.25, 0.6246], ["Pt", "4f", 0.2083, 0.0016, 0.1228], ["Pt", "4f", 0.3809, 0.5009, 0.6259]]}}, "notes_on_the_results": {"notes": ["Relaxed NbPt₃: space group P2_1/m, 16 atoms in the primitive cell, 15.94 Å³ per atom, 17.67 g/cm³", "Neighbours: Nb1 has 12 Pt at 2.76 to 2.87 Å [anticuboctahedron]. Nb2 has 12 Pt at 2.75 to 2.87 Å [cuboctahedron]. Pt1 has 8 Pt (2 at 2.80, 2 at 2.82 and 4 at 2.84 Å) and 4 Nb (3 at 2.80 and 1 at 2.87 Å) [cuboctahedron]. Pt2 has 4 Nb (1 at 2.75, 1 at 2.76 and 2 at 2.80 Å) and 8 Pt at 2.79 to 2.89 Å [anticuboctahedron]. Pt3 has 8 Pt at 2.79 to 2.88 Å and 4 Nb at 2.82 to 2.87 Å [cuboctahedron]. Pt4 has 8 Pt at 2.79 to 2.89 Å and 4 Nb (2 at 2.82 and 2 at 2.83 Å) [anticuboctahedron]. The shortest Nb–Nb distance is 3.94 Å.", "Formation energy: −0.673 eV per atom, from bcc Nb (space group Im-3m) and fcc Pt (space group Fm-3m).", "Magnetism: no moments. No lower state came from starting with parallel or opposed spins.", "Band gap (PBE): none, so it is a metal. The density of states at the Fermi level, averaged over about 0.1 eV, is 0.45 per eV per atom."]}, "run_times": {"this_calculation": ["PBE single point, 2 runs (16 atoms): 11 s (120 k-points, light settings) and 15 s (36 k-points, spin-polarised) on 4 vCPUs (AMD EPYC).", "PBE single point, 9 runs: from 6 s to 26 s (both of those: 16 atoms, 120 k-points, spin-polarised, light settings) on 16 vCPUs, summing to 2.1 min.", "PBE relaxation (16 atoms, 168 k-points, 6 steps): 12 s on 16 vCPUs (AMD EPYC).", "PBE single point with band energies (16 atoms, 192 k-points, bands at 267 k-points): 19 s on 16 vCPUs (AMD EPYC).", "Together these used 43 vCPU-minutes."]}}